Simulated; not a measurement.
{"formula": "ZrCu4Al8", "space_group": "I4/mmm", "property": "optical response and colour of a metal", "method": {"name": "r²SCAN", "program": "dft", "known_error": "In our tests on 21 metals, its reflectance near 633 nm missed the measured one by 4 percentage points in the median, but by 19 to 28 in copper, TiN and AuAl₂, and in an earlier test by 38 in VN."}, "notes": ["The spectrum is that of independent particles, without local fields or spin–orbit coupling. The free electrons' damping isn't calculated, but taken as 0.1 eV. The transitions between bands are smeared by 0.1 eV, and their lifetimes, which would smooth peaks and dips, are left out.", "A reflectance is a flat surface's at normal incidence, and the colour is that of its mirror reflection in daylight. They and ε are means over polarisations. The film is free-standing and has that mean ε, and the sunlight is AM1.5G. The sphere is far smaller than the wavelength, and a value for a range is a mean over photon energy. The dip is the lowest clear local minimum from 390 to 750 nm, and its place is only rough.", "r²SCAN puts the filled d bands of Cu too high, so any transitions from them begin too low, in a true metal by some tenths of an eV.", "The lowest plasmon is taken as the first energy at which ε₁ rises through zero with an ε₂ under 2, or under 5 if that zero is sharp. The strongest peak of energy loss can lie far higher. Over 8 eV ε₁ often grazes zero, so the plasmon can be many eV wide, and another zero could have counted. Its energy hasn't been tested against measurement."], "values": {"unscreened_plasma_energy_of_free_electrons_eV": 4.02, "least_unscreened_plasma_energy_over_polarisations_eV": 3.79, "polarisation_of_plasmon_and_onset": "none, as they are those of the mean ε", "lowest_plasmon_eV": 16.49, "interband_onset_eV": null, "reflectance_percent": {"450 nm": 59, "550 nm": 62, "633 nm": 61, "650 nm": 61}, "permittivity_at_633_nm": {"ε1": -2.0, "ε2": 30}, "dip_in_reflectance": {"wavelength_nm": 450, "reflectance_percent": 59}, "interband_ε2": {"0.5 eV": 97, "0.75 eV": 73, "1 eV": 52, "1.25 eV": 45, "1.5 eV": 34, "2 eV": 29, "3 eV": 26, "5 eV": 7.3}, "plasmonic_quality_−ε1/ε2_at_633_nm": 0.07, "colour_CIELAB": {"L*": 82, "a*": -1, "b*": 1, "C*": 2}, "sunlight_absorbed_by_an_opaque_piece_percent": 35, "daylight_through_a_10_nm_film_percent": 15, "width_of_hyperbolic_range_eV": 0.0, "absorption_of_a_small_sphere_in_water_um2_per_um3": {"400 to 700 nm": 9.7, "700 to 1350 nm": 3.7}, "mean_interband_ε2_from_800_to_2500_nm": 57}, "structure": {"cell": {"a": 8.632, "c": 5.047}, "sites": [["Zr", "2a", 0, 0, 0], ["Cu", "8f", 0.25, 0.25, 0.25], ["Al", "8i", 0.3452, 0, 0], ["Al", "8j", 0.2845, 0.5, 0]], "relaxed_in": "r²SCAN", "starting_structure": "a calculated one from the Open Quantum Materials Database"}, "ground_state": {"method": "r²SCAN", "program": "dft", "energy_above_hull_meV_per_atom": 35, "magnetic_order": "none"}, "notes_on_the_results": {"notes": ["The free electrons' plasma energy is 4.02 eV (4.1 across c and 3.8 along c). With the transitions between bands, the lowest plasmon lies at 16.49 eV, where the mean ε₁ rises through zero and ε₂, with the free electrons' part, is 0.38.", "The mean ε₂ of the transitions between bands is already over 1 at 0.3 eV, the lowest energy that is looked at, so no onset is given. A clear window, in which it stays under 1 just above the plasmon, is looked for only where the plasmon lies under 5 eV.", "At 633 nm, depending on the polarisation, it reflects 58% across c and 65% along c, a contrast of 7 points.", "The absorption of a small sphere of it in water has no strong, clear peak between 0.5 and 5 eV, but rises to 58 μm² per μm³ by 5 eV. The sphere's plasmon needs ε₁ near −3.5 and a small ε₂.", "From 1.97 eV to 2.30 eV, ε₁ is negative for one polarisation and positive for another. But to count as hyperbolic it has to be larger in size than ε₂ in both, and no such range is 0.05 eV wide. Within that stretch it comes nearest at 2.12 eV, where ε is 2.7 + 28i across c and −10 + 32i along c."]}, "run_times": {"this_property": ["r²SCAN single point with independent-particle optics (13 atoms, 320 k-points, 80-point k-mesh for the optics, 120 bands, k·p interpolation between the k-points): 68 s on 4 vCPUs (AMD EPYC)."]}}